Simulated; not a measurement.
{"formula": "Ni12ZnSn3", "space_group": "P4/mmm", "property": "relaxed structure and formation energy", "method": {"name": "r²SCAN", "program": "dft", "known_error": "On magnetic metals in our tests, it missed measured formation enthalpies by 0.08 eV per atom and volumes by 2% on average. Its competing phases and elements may have used any of our builds. Put on one zero, their energies agreed within 0.13 meV per atom in nine of ten, but about one magnetic run in fifty ended in another state."}, "notes": ["A learned potential took the relaxation's first steps, and DFT finished it. No distortion of lower symmetry was looked for, except any that an order of spins or orbitals brings, so the crystal may be unstable against one.", "The values with spin–orbit coupling rest on a further run, with no atom moved and the spins started along c. All the others leave it out.", "The hull is built from a list of measured and predicted phases of these elements, in the same method. Most of those were relaxed by a learned potential and then loosely by DFT, which in a few left the potential's cell as it was.", "In our tests the cohesive energies of 22 transition metals missed by 0.4 eV per atom on average, and a compound carries its elements' errors in proportion.", "The states at the Fermi level are averaged over about 0.1 eV.", "A label such as Ni1 counts that element's sites, in the structure's order.", "The formation energy is relative to ferromagnetic fcc Ni, hcp Zn and grey Sn.", "Our list of phases has no other structure of this formula, so none was compared.", "r²SCAN puts grey tin, the reference for Sn, about 0.1 eV per atom too far below white tin, the metal (against the real difference in Mehl et al., arXiv:2010.07168). So a metal's formation energy can be about 0.1 eV too high for each Sn atom, as our fit to measured intermetallics also finds, with a wide scatter. That changes its energy above the hull only where elemental Sn is a competing phase.", "r²SCAN can give a metal moments that are too large, or that the real one lacks, and can choose the wrong order."], "caution": "Some of these results are doubtful; see the notes after them.", "structure": {"cell": {"a": 3.668, "c": 14.48}, "sites": [["Ni", "1a", 0, 0, 0], ["Ni", "1b", 0, 0, 0.5], ["Ni", "2g", 0, 0, 0.2455], ["Ni", "4i", 0, 0.5, 0.1149], ["Ni", "4i", 0, 0.5, 0.3716], ["Zn", "1c", 0.5, 0.5, 0], ["Sn", "1d", 0.5, 0.5, 0.5], ["Sn", "2h", 0.5, 0.5, 0.2423]], "relaxed_in": "r²SCAN", "before_relaxation": {"source": "a calculated one, made by putting other elements into a structure from the Materials Project or the Crystallography Open Database and relaxing it with the learned potential PET-OMat", "space_group": "P4/mmm", "cell": {"a": 3.704, "c": 14.609}, "sites": [["Ni", "1a", 0, 0, 0], ["Ni", "1b", 0, 0, 0.5], ["Ni", "2g", 0, 0, 0.2459], ["Ni", "4i", 0, 0.5, 0.1154], ["Ni", "4i", 0, 0.5, 0.3718], ["Zn", "1c", 0.5, 0.5, 0], ["Sn", "1d", 0.5, 0.5, 0.5], ["Sn", "2h", 0.5, 0.5, 0.2423]]}}, "values": {"formation_energy_eV_per_atom": -0.117, "energy_above_hull_meV_per_atom": 16, "cohesive_energy_eV_per_atom": 4.31, "band_gap_eV": 0.0, "states_at_fermi_level_per_eV_per_atom": 0.64, "unenhanced_sommerfeld_coefficient_mJ_per_K2_per_mol_of_atoms": 1.51, "density_g_per_cm3": 9.6, "volume_Å3_per_atom": 12.18, "magnetic_order": "ferromagnetic", "kind_of_order_is_decided_in_this_method": false, "net_moment_μB_per_formula_unit": 2.25, "formation_energy_with_spin_orbit_eV_per_atom": -0.117, "band_gap_with_spin_orbit_eV": 0.0, "states_at_fermi_level_with_spin_orbit_per_eV_per_atom": 0.64, "dimensions_of_bonding": 3, "is_polar": false, "nearest_neighbours_Å": {"Ni–Ni": 2.48, "Ni–Zn": 2.48, "Ni–Sn": 2.59}, "neighbours": {"Ni1": "8 Ni at 2.48 Å and 4 Zn at 2.59 Å [cuboctahedron]", "Ni2, Ni3 and Ni5": "4 Sn at 2.59 to 2.62 Å and 8 Ni at 2.59 to 2.63 Å [cuboctahedron]", "Ni4": "8 Ni (2 at 2.48, 4 at 2.59 and 2 at 2.63 Å), 2 Zn at 2.48 Å and 2 Sn at 2.60 Å [cuboctahedron]", "Zn": "12 Ni (8 at 2.48 and 4 at 2.59 Å) [cuboctahedron]", "Sn1 and Sn2": "12 Ni at 2.59 to 2.62 Å [cuboctahedron]"}, "shortest_distances_of_other_pairs_Å": {"Zn–Sn": 3.51, "Zn–Zn": 3.67, "Sn–Sn": 3.67}, "lowest_mixture_of_other_formulas": [{"formula": "Ni3Sn2", "space_group": "Pnma", "share_of_atoms": 0.469, "formation_energy_eV_per_atom": -0.215, "structure_is_from": "the Materials Project"}, {"formula": "Ni", "share_of_atoms": 0.406}, {"formula": "NiZn", "space_group": "P4/mmm", "share_of_atoms": 0.125, "formation_energy_eV_per_atom": -0.254, "structure_is_from": "the Materials Project"}], "energy_above_that_mixture_meV_per_atom": 16}, "notes_on_the_results": {"notes": ["The relaxed crystal is itself among the listed phases, one from Alexandria.", "The magnetic order is undecided, since the lowest states are too close to rank with confidence."]}, "run_times": {"relaxation_and_ground_state": ["The learned potential PET-OMat, first guess at the structure, which DFT may not use (16 atoms): 9 s on 4 vCPUs (AMD EPYC).", "r²SCAN single point, 6 runs (16 atoms): from 18 s (50 k-points, spin-polarised) to 1.9 min (256 k-points, spin-polarised, light settings) on 4 vCPUs (Intel Xeon), summing to 4.9 min.", "r²SCAN single point, 8 runs (spin-polarised): from 14 s (16 atoms, 256 k-points, light settings) to 1.7 min (32 atoms, 648 k-points) on 16 vCPUs, summing to 5.5 min.", "r²SCAN relaxation (16 atoms, 196 k-points, spin-polarised, 4 steps): 20 s on 16 vCPUs (Intel Xeon).", "r²SCAN single point, 5 runs (32 atoms, 128 k-points, spin-polarised, light settings): 2.1 to 8.6 min each on 16 vCPUs (AMD EPYC), summing to 23 min.", "r²SCAN single point (32 atoms, 128 k-points, spin-polarised, light settings): 6.8 min on 32 vCPUs (AMD EPYC).", "r²SCAN single point with band energies (16 atoms, 1,296 k-points, bands at 130 k-points, spin-polarised): 80 s on 16 vCPUs (Intel Xeon).", "r²SCAN single point with density of states (16 atoms, 98 k-points, 784-point k-mesh for the density of states, spin-polarised): 22 s on 16 vCPUs (AMD EPYC).", "r²SCAN+SOC single point with density of states (16 atoms, 98 k-points, 784-point k-mesh for the density of states): 76 s on 16 vCPUs (AMD EPYC).", "Together these used 13 vCPU-hours."]}}